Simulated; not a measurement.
{"what": "The passage of one Ni atom through monolayer 1H-NbS₂ with two S vacancies, one in each face and as close as they can be.", "series": ["Metals through monolayer 1H-NbS₂ with two S vacancies, one in each face and as close as they can be (the metal changes)", "Ni through openings in monolayer 1H-NbS₂ (the opening changes)", "Ni through sheets with two chalcogen vacancies, one in each face and as close as they can be (the sheet changes)"], "method": "Plane-wave PAW DFT in our DFT code, with a smooth cutoff about 480 eV, Gaussian smearing of 0.1 eV, a dipole correction and a search for lower electronic states at each minimum and top. Structures, and every value that names no other method, are from rev-vdW-DF2 on a shifted 2×2 k-mesh, at its own lattice constant. The values of r²SCAN+rVV10, RPBE are single points at those structures, and not their own minima or saddles. RPBE has no dispersion. In our tests r²SCAN+rVV10 made cells of this sheet magnetic with no guest, which is probably false and makes that method's values noisy. Each value under energies includes the change that rev-vdW-DF2 gave on a shifted 4×4 k-mesh. The periodic cell is neutral, with one guest, and the sheet free-standing, with no substrate, metal film or field. Energies are static, with no zero-point or thermal terms, and with collinear spin and no spin–orbit coupling.", "search": "The learned potential PET-MAD-S 1.6 proposed the structures: it dropped the atom on up to ten spots of each face (or of one, where they're alike) and put it at 16 random places in the sheet, all within 2.5 Å of the defect's middle, and relaxed 14 ways through, of which 2 had their minima relaxed in DFT. The minima and tops given here were then relaxed in rev-vdW-DF2, with every atom free and the cell fixed, the tops by a climbing elastic band. The atom was also dropped into the widest channel, and straight over the potential's best landing, in rev-vdW-DF2 itself. The path is the lowest over all those hops, which may be joined through copies by symmetry. Hops that looked far lower than the highest weren't climbed. No path was tried on which the atom stays behind in place of one of the sheet's, so a lower route may exist.", "lab_check": "The barriers are unchecked, as we found no measured one for a metal's passage through a known opening. Against related measurements, mostly on supported sheets or bulk crystals, r²SCAN+rVV10 missed two of our marks. Taking a top under the free atom's energy plus 0.3 eV as passable, it gave 4 of 5 reported outcomes (3 of them inferred with DFT's help), but not the only one that was blocked, Au at bilayer silica. For K on graphene it gave a binding 46% (0.46 eV) stronger, and a height just over 7% lower, than those on graphite, against marks of 25% and 7%. It met our marks on 6 bond lengths in graphene's holes (1.2% off on average; 4 are EXAFS fits of N-doped carbon powders) and on adatoms' sites and magnetism (5 of 6 right, but not Co's site).", "known_errors": "The search can miss a lower path or minimum. A second one, with other random starts and twice the effort, moved 5 of 58 random cases' barriers by over 0.1 eV: one down by 0.4 eV (53%), and four up by 8 to 14%. Another learned potential led DFT to a barrier over 0.1 eV lower in 2 of 27 (by 4 to 5%), and to such a deeper minimum in 1 of 28 (by 7% of its binding). Cells about twice as large moved 10 barriers by 0.05 eV on average (1.5% of their mean, but 45% of the smallest), and their binding energies by up to 7%, though the cases that depend most on the k-mesh weren't among them. In 4 cases VASP, on the same structures, differed by up to 0.02 eV in the barrier (at most 8%) and up to 0.13 eV in the binding energy (29% of that one).", "definitions": "A minimum counts if the guest has pulled none of the sheet's atoms from its place and lies within 3.3 Å of the defect's axis, or else only where no other was found. A landing is the lowest such one that an atom dropped from that side relaxed into, which can lie within the sheet, or at which the proposed paths stopped at over 2.1 Å from the middle on that side, if the way from there has the same top. A barrier is the path's top over that landing, so it leaves out the energy to get away again afterwards. The binding energy is the free atom's and the empty sheet's, less that of the deepest minimum that counts, which needn't lie on the path. A height is over the sheet's middle plane, as that lies about the atom. The solid metal is fcc Ni.", "empty_sheet": {"cell": "Nb16S30", "unstrained_lattice_constant_A": 3.332, "faces_are_alike": true, "widest_straight_channel_radius_to_the_nuclei_A": 1.89, "cell_moment_muB": {"rev-vdW-DF2": 0.0, "r²SCAN+rVV10": 1.86, "RPBE": 0.6}, "work_function_of_the_upper_face_eV": 6.1, "about": "This is the lowest form that was found from starts near the plain cut. One whose atoms have hopped to other sites could be lower.", "largest_move_as_the_opening_relaxed_A": 0.08}, "free_atom_moment_muB": {"rev-vdW-DF2": 2.0, "r²SCAN+rVV10": 2.0, "RPBE": 2.0}, "energies": {"barrier_from_above_eV": {"rev-vdW-DF2": 0.97, "r²SCAN+rVV10": 0.98, "RPBE": 1.19}, "binding_energy_eV": {"rev-vdW-DF2": 4.91, "r²SCAN+rVV10": 4.55, "RPBE": 4.06}, "top_over_the_free_atom_eV": {"rev-vdW-DF2": -3.94, "r²SCAN+rVV10": -3.57, "RPBE": -2.88}, "deepest_minimum_over_the_solid_metal_eV": {"rev-vdW-DF2": -0.03}, "top_over_the_solid_metal_eV": {"rev-vdW-DF2": 0.94}, "deepest_minimum_over_an_adatom_on_the_perfect_sheet_eV": {"rev-vdW-DF2": -0.33, "r²SCAN+rVV10": -0.39, "RPBE": -0.34}, "top_over_an_adatom_on_the_perfect_sheet_eV": {"rev-vdW-DF2": 0.64, "r²SCAN+rVV10": 0.6, "RPBE": 0.84}}, "agreement": {"barrier_from_above": "The 3 functionals span 0.22 eV (23% of rev-vdW-DF2's value), and agree on the sign.", "binding_energy": "The 3 functionals span 0.85 eV (17% of rev-vdW-DF2's value), and agree on the sign.", "top_over_the_free_atom": "The 3 functionals span 1.06 eV (27% of rev-vdW-DF2's value), and agree on the sign."}, "rates": {"about": "log₁₀ of the passages a second of an atom at the upper landing, by Arrhenius's law with an assumed, and not calculated, attempt frequency of 10¹³ per second. It leaves out getting away on the far side, and the atom's leaving by easier ways.", "at_100_C": {"rev-vdW-DF2": -0.1, "r²SCAN+rVV10": -0.2, "RPBE": -3.1, "spread_in_decades": 3.0}, "at_400_C": {"rev-vdW-DF2": 5.7, "r²SCAN+rVV10": 5.7, "RPBE": 4.1, "spread_in_decades": 1.6}}, "landing_from_above": {"height_A": 1.23, "nearest_neighbours_A": {"Nb": [2.45, 2.45, 2.45]}, "guest_hirshfeld_moment_muB": 0.0, "guest_bader_charge_e": -0.46, "largest_move_of_a_sheet_atom_A": 0.24, "cell_moment_muB": {"rev-vdW-DF2": 0.0, "r²SCAN+rVV10": 0.29, "RPBE": 0.0}, "work_function_of_the_upper_face_eV": 6.01}, "top_of_the_path": {"height_A": 0.0, "nearest_neighbours_A": {"Nb": [2.31, 2.32, 2.32]}, "guest_hirshfeld_moment_muB": 0.0, "guest_bader_charge_e": -0.61, "largest_move_of_a_sheet_atom_A": 0.47, "cell_moment_muB": {"rev-vdW-DF2": 0.0, "r²SCAN+rVV10": 1.14, "RPBE": 0.0}, "work_function_of_the_upper_face_eV": 6.07, "energy_of_bending_the_sheet_alone_eV": 0.57}, "path": {"about": "From above to below, in rev-vdW-DF2, without the finer mesh. Energies count from the landing from above, and the images' include the smearing's entropy.", "steps": [{"minimum_eV": 0.0, "height_A": 1.23, "nearest_neighbours_A": {"Nb": [2.45, 2.45, 2.45]}}, {"hop": "climbed", "top_eV": 0.97, "images_height_A": [1.23, 1.2, 0.84, 0.38, 0.0, -0.41, -0.89, -1.2, -1.23], "images_eV": [0.0, 0.01, 0.29, 0.76, 0.97, 0.73, 0.23, 0.01, 0.01], "images_cell_moment_muB": [0, 0, 0, 0, 0, 0, 0, 0, 0]}, {"minimum_eV": 0.0, "height_A": -1.23, "nearest_neighbours_A": {"Nb": [2.45, 2.45, 2.45]}}], "crosses_this_far_from_the_axis_A": 0.0}, "structures": {"about": "Cartesian positions in Å, from rev-vdW-DF2, of the guest and of 24 of the sheet's atoms about its way.", "cell": [[13.329, 0.0, 0.0], [-6.664, 11.543, 0.0], [0.0, 0.0, 17.0]], "empty": ["Nb -1.64 0.95 0.00", "Nb -3.34 3.89 0.00", "S -1.66 2.81 1.55", "S -1.66 2.81 -1.55", "Nb 1.71 -4.84 0.00", "Nb 0.00 -1.89 0.00", "S 1.60 -2.84 1.55", "S 1.60 -2.84 -1.55", "Nb 1.64 0.94 0.00", "S 3.26 0.03 1.55", "S 3.26 0.03 -1.55", "Nb -0.01 3.82 0.00", "S 1.65 2.81 1.55", "S 1.65 2.81 -1.55", "Nb 3.32 -1.92 0.00", "Nb 5.05 0.94 0.00", "Nb 3.34 3.89 0.00", "Nb -5.04 0.94 0.00", "S -3.26 0.03 1.55", "S -3.26 0.03 -1.55", "Nb -1.69 -4.84 0.00", "Nb -3.31 -1.91 0.00", "S -1.61 -2.84 1.55", "S -1.61 -2.84 -1.55"], "landing_from_above": ["Ni -0.01 -0.03 1.20", "Nb -1.82 1.05 -0.04", "Nb -3.36 3.81 0.00", "S -1.65 2.85 1.58", "S -1.64 2.88 -1.60", "Nb 1.62 -4.81 -0.01", "Nb 0.00 -2.12 -0.09", "S 1.64 -2.85 1.56", "S 1.69 -2.87 -1.63", "Nb 1.81 1.05 -0.03", "S 3.29 0.00 1.59", "S 3.32 -0.01 -1.60", "Nb 0.00 3.85 0.02", "S 1.65 2.85 1.58", "S 1.64 2.88 -1.60", "Nb 3.33 -1.91 0.01", "Nb 4.98 1.00 0.01", "Nb 3.36 3.81 0.00", "Nb -4.98 1.00 0.01", "S -3.29 0.00 1.58", "S -3.32 -0.01 -1.61", "Nb -1.62 -4.80 -0.01", "Nb -3.33 -1.92 0.01", "S -1.64 -2.85 1.56", "S -1.69 -2.87 -1.63"], "top_of_the_path": ["Ni 0.00 0.00 0.00", "Nb -2.01 1.16 -0.03", "Nb -3.36 3.86 -0.02", "S -1.69 2.91 1.61", "S -1.65 2.93 -1.62", "Nb 1.66 -4.84 -0.05", "Nb 0.00 -2.31 -0.20", "S 1.64 -2.88 1.53", "S 1.75 -2.92 -1.69", "Nb 2.00 1.16 0.23", "S 3.41 -0.06 1.71", "S 3.30 0.03 -1.51", "Nb -0.01 3.88 0.04", "S 1.67 2.99 1.71", "S 1.66 2.85 -1.50", "Nb 3.36 -1.94 0.01", "Nb 5.02 0.98 0.05", "Nb 3.37 3.86 0.04", "Nb -5.02 0.97 0.00", "S -3.34 -0.03 1.59", "S -3.38 0.00 -1.64", "Nb -1.66 -4.85 -0.04", "Nb -3.36 -1.93 -0.04", "S -1.65 -2.86 1.51", "S -1.74 -2.94 -1.70"]}, "run_times": ["relaxation with rev-vdW-DF2 in our DFT code (3 atoms): 11 s on 8 vCPUs (AMD EPYC).", "starting structures, relaxed by the learned potential PET-MAD-S 1.6 (46 atoms): 42 s on 4 vCPUs (AMD EPYC).", "rev-vdW-DF2 relaxations in our DFT code, with searches for lower electronic states, 21 runs (46 to 47 atoms): 75 to 713 s each on 16 vCPUs (AMD EPYC, Intel Xeon).", "a search for resting places and paths, by the learned potential PET-MAD-S 1.6 (47 atoms): 496 s on 8 vCPUs (AMD EPYC).", "rev-vdW-DF2 climbing elastic band in our DFT code, with a search for lower electronic states at its top, 2 runs (47 atoms): 420 to 591 s each on 16 vCPUs (AMD EPYC).", "single points in our DFT code, with searches for lower electronic states, by rev-vdW-DF2, r²SCAN+rVV10, RPBE, 4 runs (1 to 47 atoms): 522 to 2,351 s each on 16 vCPUs (AMD EPYC).", "single points in our DFT code, with searches for lower electronic states, by rev-vdW-DF2 (46 atoms): 164 s on 16 vCPUs (AMD EPYC).", "rev-vdW-DF2 relaxation of the solid metal in our DFT code (1 atoms): 10 s on 8 vCPUs (AMD EPYC)."]}